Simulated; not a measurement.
{"formula": "TlNiTcF6", "space_group": "Imma", "property": "relaxed structure and formation energy", "method": {"name": "r²SCAN+U (U = 2.4 eV on Ni)", "program": "our DFT code", "known_error": "On oxides and halides with a U in our tests, it missed measured formation enthalpies by 0.03 eV per atom and volumes by 1% on average. Its competing phases and elements may have used any of our builds. Put on one zero, their energies agreed within 0.13 meV per atom in nine of ten, but about one magnetic run in fifty ended in another state."}, "notes": ["The values with spin–orbit coupling rest on a further run, with no atom moved and the spins started along c. All the others leave it out. In our tests on six compounds, our DFT code and VASP differed by 0.01 eV per atom on average in the coupling's effect on the formation energy.", "The hull is built from a list of measured and predicted phases of these elements, in the same method. Most of those were relaxed by a learned potential and then loosely by DFT, which in a few left the potential's cell as it was.", "The energies of the metals with a U, and of O₂, F₂ and Cl₂, each have a shift that is fitted to measured formation enthalpies.", "In our tests on fluorides of Cr and Co, the method favoured the metal's higher valence by about 0.2 eV per metal atom, which bears on the energy above the hull.", "The density takes Tc's mass number as 98.", "A label such as F1 counts that element's sites, in the structure's order.", "The formation energy is relative to hcp Tl, Ni's fitted energy, hcp Tc and F₂'s fitted energy.", "Our list of phases has no other structure of this formula, so none was compared.", "Technetium has no stable isotope, so this crystal is radioactive.", "r²SCAN+U can choose the wrong magnetic order, or give one to a crystal that really has none."], "caution": "Some of these results are doubtful; see the notes after them.", "values": {"formation_energy_eV_per_atom": -2.18, "energy_above_hull_meV_per_atom": 110, "band_gap_eV": 0.94, "gap_is_direct": false, "least_direct_gap_eV": 1.03, "density_g_per_cm3": 5.67, "volume_Å3_per_atom": 15.47, "magnetic_order": "antiferromagnetic", "kind_of_order_is_decided_in_this_method": true, "net_moment_μB_per_formula_unit": 0.0, "formation_energy_with_spin_orbit_eV_per_atom": -2.157, "band_gap_with_spin_orbit_eV": 0.87, "dimensions_of_bonding": 3, "is_polar": false, "nearest_neighbours_Å": {"Ni–F": 1.96, "Tc–F": 2.0, "Tl–F": 2.7}, "neighbours": {"Tl": "5 F (1 at 2.70 and 4 at 3.11 Å) [4 more F at 3.30 Å]", "Ni": "6 F (2 at 1.96 and 4 at 2.01 Å) [NiF₆ octahedron, angles 85 to 95°]", "Tc": "6 F (4 at 2.00 and 2 at 2.03 Å) [TcF₆ octahedron, angles 81 to 99°]", "F1": "2 Tc at 2.03 Å (128° apart)", "F2": "2 Ni at 1.96 Å (139° apart) and 1 Tl at 2.70 Å", "F3": "1 Tc at 2.00 Å, 1 Ni at 2.01 Å (Tc–F–Ni 132°) and 1 Tl at 3.11 Å"}, "shortest_distances_of_other_pairs_Å": {"Tc–Tc": 3.65, "Ni–Tc": 3.66, "Ni–Ni": 3.68, "Tl–Ni": 3.85, "Tl–Tl": 3.98}, "lowest_mixture_of_other_formulas": [{"formula": "Tl2TcF6", "space_group": "P-3m1", "share_of_atoms": 0.5, "formation_energy_eV_per_atom": -2.348, "structure_is_from": "OQMD"}, {"formula": "NiF2", "space_group": "P4_2/mnm", "share_of_atoms": 0.25, "formation_energy_eV_per_atom": -2.309, "structure_is_from": "the Materials Project"}, {"formula": "NiTcF6", "space_group": "R-3", "share_of_atoms": 0.222, "formation_energy_eV_per_atom": -2.427, "structure_is_from": "Alexandria"}, {"formula": "Tc", "share_of_atoms": 0.028}], "energy_above_that_mixture_meV_per_atom": 110}, "structure": {"cell": {"a": 7.304, "b": 7.357, "c": 10.362}, "sites": [["Tl", "4e", 0, 0.25, 0.6733], ["Ni", "4a", 0, 0, 0], ["Tc", "4c", 0.25, 0.25, 0.25], ["F", "4e", 0, 0.25, 0.3367], ["F", "4e", 0, 0.25, 0.9339], ["F", "16j", 0.199, 0.0421, 0.1303]], "relaxed_in": "r²SCAN+U (U = 2.4 eV on Ni)", "before_relaxation": {"source": "a calculated one from the Alexandria database", "space_group": "Imma", "cell": {"a": 7.401, "b": 7.436, "c": 10.53}, "sites": [["Tl", "4e", 0, 0.25, 0.6668], ["Ni", "4a", 0, 0, 0], ["Tc", "4c", 0.25, 0.25, 0.25], ["F", "4e", 0, 0.25, 0.3359], ["F", "4e", 0, 0.25, 0.9319], ["F", "16j", 0.1999, 0.0441, 0.1289]]}}, "notes_on_the_results": {"notes": ["DFT reaches this structure both by itself and after a learned potential has taken the relaxation's first steps. No distortion of lower symmetry was looked for, except any that an order of spins or orbitals brings, so the crystal may be unstable against one.", "Through its 5 F, Tl shares corners with 6 Ni and 4 Tc. Through its 6 F, Ni shares corners with 6 Tl, 2 Ni (Ni–F–Ni 139°) and 4 Tc. Through its 6 F, Tc shares corners with 4 Tl, 4 Ni and 2 Tc (Tc–F–Tc 128°).", "In its magnetic order, a distortion shifts atoms by up to 0.02 Å, which is averaged out in the structure that is given.", "Occupations of the d shells' natural orbitals, out of 1 for each spin, with U = 2.4 eV on Ni: Ni, majority 1.00 × 3, 0.99 × 2 and minority 1.00 × 3, 0.11, 0.10.", "The band gap is indirect, from the zone-boundary point k = (0.5, 0.5, 0) to Γ. The least direct gap lies at Γ. Here k is in the reciprocal axes of the conventional cell.", "The crystal has moments on Tc, which has no U, and in our tests on such compounds the gap in r²SCAN+U was typically a third of HSE06's."]}, "run_times": {"relaxation_and_ground_state": ["The learned potential PET-OMat, first guess at the structure, which DFT may not use (18 atoms): 10 s on 4 vCPUs (Intel Xeon).", "Our DFT code, r²SCAN+U single point, 8 runs (18 atoms): from 14 s (48 k-points, light settings) to 47 s (48 k-points, spin-polarised, light settings) on 4 vCPUs (Intel Xeon), summing to 3.6 min.", "Our DFT code, r²SCAN+U single point, 9 runs (spin-polarised): from 10 s (36 atoms, 32 k-points, light settings) to 35 s (18 atoms, 192 k-points) on 16 vCPUs, summing to 3.4 min.", "Our DFT code, r²SCAN+U relaxation, 4 runs (18 atoms, spin-polarised): from 12 s (72 k-points, 8 steps) to 86 s (5×5×5 k-mesh, 7 steps) on 16 vCPUs, summing to 2.4 min.", "Our DFT code, r²SCAN+U single point with band energies, 3 runs (18 atoms, spin-polarised): from 18 s (48 k-points, bands at 15 k-points) to 63 s (5×5×5 k-mesh, bands at 252 k-points) on 16 vCPUs (Intel Xeon), summing to 2.3 min.", "Our DFT code, r²SCAN+U+SOC single point with band energies (18 atoms, 48 k-points, bands at 15 k-points): 43 s on 16 vCPUs (Intel Xeon).", "Together these used 2.6 vCPU-hours."]}}